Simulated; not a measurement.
{"formula": "Sc2Mn3Ru", "space_group": "C2/m", "property": "surface energy and work function", "of": {"face": "(2 0 -1)", "termination": "half a plane of Mn, with Sc at 0.50 Å beneath it as cut"}, "method": {"name": "r²SCAN on a slab", "program": "dft", "known_error": "In our r²SCAN tests on four faces of Fe and Ni, work functions were 0.25 to 1.0 eV too low, and Fe's mean surface energy matched measurement; other magnets' are untested."}, "notes": ["The slab was started in the crystal's magnetic order, and no other was tried at the face.", "The surface stress is rough: in our test on one face of a metal, it went from 0.8 to 1.9 N/m with the mesh and the thickness.", "The moments are sizes, for each element's outermost atoms, however deep those lie. Each is within a sphere whose radius is about 0.4 of its atom's shortest bond, so a change in that bond at the face changes the value by that alone.", "The cut leaves half of one plane on each side, and a face that ends in a whole plane can have very different values.", "The cut breaks 29.2 Sc–Mn (3.01 to 3.11 Å), 12.5 Sc–Sc (3.16 to 3.27 Å), 8.3 Mn–Mn (2.52 Å), 8.3 Sc–Ru (2.88 Å) and 4.2 Mn–Ru (2.61 Å) bonds per nm², for the two new faces together.", "The slab is bare and stoichiometric. A learned potential (PET-OMat) chose its cut and starting positions, from which r²SCAN relaxed it. A reconstruction may have been missed, and no other thickness was tried.", "The remaining notes are on the crystal's structure and ground state.", "r²SCAN can give a metal moments that are too large, or that the real one lacks, and can choose the wrong order.", "r²SCAN's large moments on Mn made several metals' volumes over 5% too large in our tests."], "structure": {"cell": {"a": 8.57, "b": 5.281, "c": 5.224, "beta": 124.06}, "sites": [["Sc", "4i", 0.3722, 0, 0.6222], ["Mn", "2a", 0, 0, 0], ["Mn", "4e", 0.25, 0.25, 0], ["Ru", "2c", 0, 0, 0.5]], "relaxed_in": "r²SCAN", "starting_structure": "a calculated one from the Alexandria database", "slab": {"atoms": 36, "thickness_A": 12.3, "surface_cell": {"a": 5.28, "b": 9.07, "gamma": 90.0}}}, "values": {"surface_energy_J_per_m2": 1.97, "work_function_eV": 3.03, "tensile_surface_stress_averaged_over_directions_N_per_m": 1.4, "outer_atoms_move_out_from_slab_middle_A": {"Mn": 0.06}, "moment_within_spheres_of_topmost_atoms_μB": {"Mn": 4.02}, "their_moment_within_spheres_in_the_crystal_μB": {"Mn": 3.41}}, "ground_state": {"method": "r²SCAN", "program": "dft", "energy_above_hull_meV_per_atom": 3, "magnetic_order": "ferrimagnetic"}, "notes_on_the_results": {"notes": ["Another cut of this face gives 1.87 J/m², as the mean of its two sides."]}, "run_times": {"this_property": ["The learned potential PET-OMat, first guess at the structure, which DFT may not use (6 atoms): 10 s on 4 vCPUs (AMD EPYC).", "The learned potential PET-OMat, screening and relaxations of candidate slabs, 4 runs (at most 96 atoms): from 38 s (1 face) to 2.7 min (12 faces) on 16 vCPUs (AMD EPYC), summing to 4.8 min.", "r²SCAN relaxation in a fixed cell, 6 runs (spin-polarised, cell with vacuum): from 78 s (18 atoms, 64 k-points, 5 steps) to 4.4 min (36 atoms, 32 k-points, 6 steps) on 16 vCPUs (Intel Xeon), summing to 16 min.", "r²SCAN single point, 12 runs (spin-polarised): from 20 s (6 atoms, 1,815 k-points) to 5.0 min (36 atoms, 66 k-points, cell with vacuum) on 16 vCPUs, summing to 24 min.", "Together these used 12 vCPU-hours.", "These runs were for 6 cuts of its faces together."]}}